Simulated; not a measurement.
{"formula": "Sc11Cu4Zn9", "space_group": "Cmmm", "property": "relaxed structure and formation energy", "method": {"name": "r²SCAN", "program": "dft", "known_error": "On alloys and other crystals with few anions or none in our tests, it missed measured formation enthalpies by 0.05 eV per atom and volumes by 1.5% on average. Its competing phases and elements may have used any of our builds. Put on one zero, their energies agreed within 0.13 meV per atom in nine of ten, but about one magnetic run in fifty ended in another state."}, "notes": ["The hull is built from a list of measured and predicted phases of these elements, in the same method. Most of those were relaxed by a learned potential and then loosely by DFT, which in a few left the potential's cell as it was.", "In our tests the cohesive energies of 22 transition metals missed by 0.4 eV per atom on average, and a compound carries its elements' errors in proportion.", "The states at the Fermi level are averaged over about 0.1 eV.", "A label such as Sc1 counts that element's sites, in the structure's order.", "The formation energy is relative to hcp Sc (ferromagnetic in r²SCAN, unlike the real metal; the moments lower that metal by about 40 meV per Sc atom), fcc Cu and hcp Zn.", "Our list of phases has no other structure of this formula, so none was compared."], "values": {"formation_energy_eV_per_atom": -0.348, "energy_above_hull_meV_per_atom": 19, "cohesive_energy_eV_per_atom": 3.39, "band_gap_eV": 0.0, "states_at_fermi_level_per_eV_per_atom": 0.61, "unenhanced_sommerfeld_coefficient_mJ_per_K2_per_mol_of_atoms": 1.45, "density_g_per_cm3": 5.22, "volume_Å3_per_atom": 17.73, "magnetic_order": "none", "dimensions_of_bonding": 3, "is_polar": false, "nearest_neighbours_Å": {"Sc–Cu": 2.65, "Cu–Zn": 2.71, "Zn–Zn": 2.77, "Sc–Zn": 2.86}, "neighbours": {"Sc1": "8 Zn at 2.86 Å and 4 Sc (2 at 3.25 and 2 at 3.31 Å)", "Sc2": "4 Cu at 2.67 Å, 6 Zn (4 at 2.91 and 2 at 3.26 Å) and 4 Sc (2 at 3.31 and 2 at 3.41 Å)", "Sc3": "8 Zn (4 at 2.88 and 4 at 3.06 Å) and 5 Sc (2 at 3.17, 1 at 3.25 and 2 at 3.31 Å)", "Sc4": "4 Cu at 2.67 Å, 6 Zn (4 at 2.89 and 2 at 3.19 Å) and 4 Sc (2 at 3.31 and 2 at 3.44 Å)", "Sc5": "2 Cu at 2.65 Å, 6 Zn (2 at 2.86, 2 at 2.90 and 2 at 3.02 Å) and 6 Sc at 3.10 to 3.44 Å", "Cu": "6 Sc (2 at 2.65 and 4 at 2.67 Å) and 3 Zn (1 at 2.71, 1 at 2.81 and 1 at 2.83 Å)", "Zn1": "4 Cu at 2.71 Å, 8 Sc (4 at 3.19 and 4 at 3.26 Å) and 2 Zn at 3.31 Å", "Zn2": "3 Zn (1 at 2.77 and 2 at 3.31 Å), 1 Cu at 2.81 Å and 8 Sc at 2.88 to 3.02 Å", "Zn3": "1 Cu at 2.83 Å, 8 Sc (4 at 2.86, 2 at 2.91 and 2 at 3.06 Å) and 3 Zn (1 at 2.89 and 2 at 3.31 Å)"}, "shortest_distances_of_other_pairs_Å": {"Cu–Cu": 3.31}, "lowest_mixture_of_other_formulas": [{"formula": "ScZn", "space_group": "Pm-3m", "share_of_atoms": 0.583, "formation_energy_eV_per_atom": -0.407, "structure_is_from": "the Materials Project"}, {"formula": "ScCuZn", "space_group": "P-62m", "share_of_atoms": 0.25, "formation_energy_eV_per_atom": -0.338, "structure_is_from": "OQMD"}, {"formula": "ScCu", "space_group": "Pm-3m", "share_of_atoms": 0.167, "formation_energy_eV_per_atom": -0.27, "structure_is_from": "the Materials Project"}], "energy_above_that_mixture_meV_per_atom": 19}, "structure": {"cell": {"a": 13.089, "b": 19.623, "c": 3.314}, "sites": [["Sc", "2a", 0, 0, 0], ["Sc", "4g", 0.2851, 0, 0], ["Sc", "4i", 0, 0.1654, 0], ["Sc", "4i", 0, 0.3608, 0], ["Sc", "8p", 0.2417, 0.1713, 0], ["Cu", "8q", 0.147, 0.4031, 0.5], ["Zn", "2c", 0.5, 0, 0.5], ["Zn", "8q", 0.1059, 0.2628, 0.5], ["Zn", "8q", 0.1399, 0.0736, 0.5]], "relaxed_in": "r²SCAN", "before_relaxation": {"source": "a calculated one from the Alexandria database", "space_group": "Cmmm", "cell": {"a": 13.176, "b": 19.739, "c": 3.354}, "sites": [["Sc", "2a", 0, 0, 0], ["Sc", "4g", 0.2822, 0, 0], ["Sc", "4i", 0, 0.1656, 0], ["Sc", "4i", 0, 0.3595, 0], ["Sc", "8p", 0.2425, 0.1713, 0], ["Cu", "8q", 0.1468, 0.4037, 0.5], ["Zn", "2c", 0.5, 0, 0.5], ["Zn", "8q", 0.107, 0.2616, 0.5], ["Zn", "8q", 0.1376, 0.0749, 0.5]]}}, "notes_on_the_results": {"notes": ["DFT reaches this structure both by itself and after a learned potential has taken the relaxation's first steps. No distortion of lower symmetry was looked for, except any that an order of spins or orbitals brings, so the crystal may be unstable against one.", "No lower state came from starting with parallel or opposed spins."]}, "run_times": {"relaxation_and_ground_state": ["The learned potential PET-MAD, first guess at the structure, which DFT may not use (24 atoms): 16 s on 4 vCPUs (Intel Xeon).", "r²SCAN single point, 2 runs (24 atoms, 24 k-points, spin-polarised): 26 to 27 s each on 4 vCPUs (Intel Xeon).", "r²SCAN single point, 13 runs: from 7 s (24 atoms, 96 k-points, light settings) to 2.6 min (48 atoms, 72 k-points, spin-polarised, light settings) on 16 vCPUs, summing to 9.8 min.", "r²SCAN relaxation, 2 runs (24 atoms): 10 s (32 k-points, 4 steps) and 27 s (108 k-points, 6 steps) on 16 vCPUs (Intel Xeon).", "r²SCAN single point with band energies (24 atoms, 108 k-points, bands at 121 k-points): 51 s on 16 vCPUs (Intel Xeon).", "Together these used 3.1 vCPU-hours."]}}